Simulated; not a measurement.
{"material": "GaN with Sc on 66.7% of the cation sites, stress-free", "wanted": "its permittivity, stiffness and piezoelectric constants", "series": ["GaN with n Sc on cation sites, in a cell of 48 formula units, stress-free: the number n changes"], "method": "Plane-wave PAW DFT in our DFT code, at 0 K, in a neutral periodic cell of 48 formula units, Sc32Ga16N48, with a smooth cutoff centred at 570 eV (510 in HSE06). Structures were searched with the learned potential PET-MAD, and relaxed on the forces of r²SCAN+rVV10. The cations are in one fixed quasi-random arrangement. The cell's a and c are relaxed, and it keeps its hexagonal shape. Values in r²SCAN, PBEsol, LDA and HSE06 are each relaxed again in that functional, on its own lattice. Gaps are between the last filled and the first empty level on four k-points that include Γ, after a search for lower electronic states. Optical permittivities and Born charges are by perturbation theory, on k-points that our DFT code refines. The ions' harmonic response, the stiffness and the Berry phases are by finite differences on a shifted 2×2×2 k-mesh, and in HSE06 on those four points.", "definitions": "Permittivities are relative and at fixed strain, stiffnesses are at fixed field, and piezoelectric constants are the proper ones. All are those of one domain, with no part from moving walls, hopping defects or a change of phase. Axis 3 is c, from a cation to the anion that it bonds along c, and the tensors are averaged about it. d33f = e33/C33 and e31f = e31 − e33·C13/C33 are a clamped film's, kt² = e33²/(e33² + ε₀·ε33·C33), and the sound speed is the longitudinal one at open circuit. The effective polar frequency is that at which one vibration with all the Born charges' strength would give the ions' part of the permittivity. The shifts are means along axis 3, for a field or a strain along it, and linearity is tested only there. Coordinations are Hoppe's effective ones.", "known_errors": ["Mean errors of r²SCAN+rVV10 against measurements at room temperature, with marks that were set beforehand: undoped wurtzites' stiffness, 5% on 15 values (mark 10%); undoped wurtzites' piezoelectric constants, 17% on 6 values (mark 20%); undoped wurtzites' static permittivity, 8% on 5 values (mark 15%); d33 in wurtzite alloys other than AlScN, 57% on 4 values (mark 30%), which misses; their gain in d33, 37% on 6 changes with doping (mark 50%); wurtzites' optical permittivity, 12% on 11 values (mark 10%) and 37% on 5 changes with doping (mark 50%), which misses.", "For GaN alone, the sizes were off by these amounts: static permittivity +0 to +1% (2 values); stiffness −2 to +5% (5 values); optical permittivity +1% (1 value).", "Most alloys' measured values are films' or resonators', and laboratories differ by up to about half, so that error may not all be the method's. Strained films, GaN's piezoelectric constants and hosts other than AlN, GaN and ZnO weren't checked against measurements.", "Against denser k-meshes, in three alloys, the semilocal permittivities, stiffnesses and e33 moved by 0.2% at most, and the shears' e by under 2%.", "In 8 polar cells VASP, along our DFT code's patterns of shifts, differed on average by 12.6% in the ions' part of ε33, 1.2% in e33 and 0.3% in C33.", "In 12 nitride alloys, the standard deviation between two or three quasi-random arrangements was 0 to 8% in e33, 1 to 12% in d33f and 0 to 5% in ε33."], "phases": {"wurtzite": {"static_permittivity_33": {"r²SCAN+rVV10": 36.24, "r²SCAN": 35.15, "HSE06": 35.68}, "static_permittivity_11": {"r²SCAN+rVV10": 12.04, "r²SCAN": 12.09, "HSE06": 11.54}, "optical_permittivity_33": {"r²SCAN+rVV10": 6.84, "r²SCAN": 6.75, "HSE06": 6.19}, "optical_permittivity_11": {"r²SCAN+rVV10": 6.25, "r²SCAN": 6.21, "HSE06": 5.74}, "e33_C_per_m2": {"r²SCAN+rVV10": 5.06, "r²SCAN": 5.1, "HSE06": 5.07}, "e31_C_per_m2": {"r²SCAN+rVV10": -0.89, "r²SCAN": -0.89, "HSE06": -0.83}, "e15_C_per_m2": {"r²SCAN+rVV10": -0.04, "r²SCAN": -0.03, "HSE06": -0.03}, "d33_pm_per_V": {"r²SCAN+rVV10": 63.4, "r²SCAN": 73.5, "HSE06": 68.6}, "d31_pm_per_V": {"r²SCAN+rVV10": -19.5, "r²SCAN": -22.7, "HSE06": -20.9}, "d15_pm_per_V": {"r²SCAN+rVV10": -0.3, "r²SCAN": -0.3, "HSE06": -0.2}, "d33f_pm_per_V": {"r²SCAN+rVV10": 32.8, "r²SCAN": 35.4, "HSE06": 34.25}, "e31f_C_per_m2": {"r²SCAN+rVV10": -4.86, "r²SCAN": -5.17, "HSE06": -4.99}, "thickness_coupling_kt2_percent": {"r²SCAN+rVV10": 34.1, "r²SCAN": 36.7, "HSE06": 35.5}, "C33_GPa": {"r²SCAN+rVV10": 154, "r²SCAN": 144, "HSE06": 148}, "C11_GPa": {"r²SCAN+rVV10": 259, "r²SCAN": 257, "HSE06": 264}, "C12_GPa": {"r²SCAN+rVV10": 179, "r²SCAN": 172, "HSE06": 174}, "C13_GPa": {"r²SCAN+rVV10": 121, "r²SCAN": 121, "HSE06": 121}, "C44_GPa": {"r²SCAN+rVV10": 119, "r²SCAN": 117, "HSE06": 124}, "sound_speed_along_c_km_per_s": {"r²SCAN+rVV10": 7.29, "r²SCAN": 7.21, "HSE06": 7.22}, "gap_eV": {"r²SCAN+rVV10": 1.74, "r²SCAN": 1.85, "HSE06": 2.54}, "lattice_constants_A": {"r²SCAN+rVV10": [3.549, 4.637], "r²SCAN": [3.55, 4.672], "HSE06": [3.55, 4.648]}, "no_value": {"PBEsol": "It flattened into the non-polar layered structure. It ended with a mean buckling of 0.15 Å, 11 columns flat, and its atoms 0.09 Å rms sideways from their sites.", "LDA": "It flattened into the non-polar layered structure. It ended with a mean buckling of 0.14 Å, 11 columns flat, and its atoms 0.09 Å rms sideways from their sites."}, "what_explains_them_in_r²SCAN+rVV10": {"c_over_a": 1.306, "mean_u": 0.4614, "least_and_most_buckling_of_a_column_A": [0.06, 0.34], "volume_per_cation_site_A3": 25.29, "density_g_per_cm3": 4.413, "by_element": {"Sc": {"coordination": 4.6, "bond_A": 2.139, "bader_charge_e": 1.89, "born_charge_11_33_e": [3.14, 3.64], "shift_against_N_pm_per_MV_per_cm": 1.24, "shift_against_N_pm_per_percent_of_strain": 2.15}, "Ga": {"coordination": 4.0, "bond_A": 1.99, "bader_charge_e": 1.63, "born_charge_11_33_e": [2.84, 3.17], "shift_against_N_pm_per_MV_per_cm": 1.07, "shift_against_N_pm_per_percent_of_strain": 3.12}, "N": {"coordination": 4.2, "bond_A": 2.082, "bader_charge_e": -1.8, "born_charge_11_33_e": [-3.04, -3.48]}}, "largest_shear_stress_that_the_held_shape_leaves_GPa": 0.3, "effective_polar_frequency_11_33_per_cm": [534, 271], "ions'_part_of_the_permittivity_33": {"linear": 29.39, "between fields of ±1 MV/cm": 29.61}, "with_the_ions_clamped": {"e33_C_per_m2": -0.27, "C33_GPa": 304}, "ions'_part_of_e33_C_per_m2": {"linear": 5.33, "between strains of ±0.5%": 5.33}}}}, "changes": {"from": "GaN, stress-free", "the wurtzite phase's static permittivity along c": {"r²SCAN+rVV10": 25.7, "r²SCAN": 24.52, "HSE06": 25.4, "methods_agree_on_the_sign": "yes"}, "the wurtzite phase's e33, in C/m²": {"r²SCAN+rVV10": 4.27, "r²SCAN": 4.37, "HSE06": 4.3, "methods_agree_on_the_sign": "yes"}, "the wurtzite phase's d33 with its plane clamped, in pm/V": {"r²SCAN+rVV10": 30.84, "r²SCAN": 33.58, "HSE06": 32.33, "methods_agree_on_the_sign": "yes"}, "the wurtzite phase's thickness coupling kt², in %": {"r²SCAN+rVV10": 32.5, "r²SCAN": 35.3, "HSE06": 33.9, "methods_agree_on_the_sign": "yes"}, "the wurtzite phase's C33, in GPa": {"r²SCAN+rVV10": -250, "r²SCAN": -255, "HSE06": -253, "methods_agree_on_the_sign": "yes"}}, "r²SCAN+rVV10_structure_of_the_wurtzite_phase": {"cell_A": [[10.648, 0.0, 0.0], [0.0, 12.295, 0.0], [0.0, 0.0, 9.273]], "fractional_positions": {"Sc": "0.9941 0.0042 0.9935; 0.9963 0.1702 0.2509; 0.1625 0.4168 0.2402; 0.9957 0.0036 0.4920; 0.9940 0.1796 0.7427; 0.9951 0.4994 0.9922; 0.1616 0.7467 0.9946; 0.1642 0.9150 0.2434; 0.9946 0.4971 0.4994; 0.1572 0.7467 0.4950; 0.1637 0.9172 0.7423; 0.3367 0.9997 0.9949; 0.5048 0.2489 0.9892; 0.3356 0.1702 0.2473; 0.5020 0.4095 0.2493; 0.3372 0.0030 0.4919; 0.3279 0.1731 0.7432; 0.5098 0.4172 0.7432; 0.3352 0.4960 0.9928; 0.5026 0.7510 0.9916; 0.3337 0.6667 0.2470; 0.3294 0.4905 0.4966; 0.5103 0.7497 0.4951; 0.3330 0.6636 0.7404; 0.5059 0.9202 0.7388; 0.6729 0.9972 0.9924; 0.6686 0.1599 0.2456; 0.8328 0.4155 0.2423; 0.8393 0.7494 0.9889; 0.6755 0.6722 0.2404; 0.6736 0.5009 0.4911; 0.8338 0.9158 0.7358", "Ga": "0.1627 0.2483 0.0106; 0.1635 0.2577 0.5055; 0.1622 0.4162 0.7654; 0.9928 0.6700 0.2618; 0.9966 0.6601 0.7527; 0.5070 0.2458 0.5174; 0.5098 0.9173 0.2641; 0.8342 0.2528 0.0135; 0.6697 0.0082 0.5159; 0.8266 0.2540 0.5072; 0.6749 0.1726 0.7679; 0.8266 0.4184 0.7644; 0.6648 0.4970 0.0189; 0.8302 0.9105 0.2671; 0.8272 0.7465 0.5172; 0.6719 0.6579 0.7671", "N": "0.9877 0.9975 0.2402; 0.1652 0.2478 0.2262; 0.9959 0.1762 0.4865; 0.1611 0.4122 0.4682; 0.9997 0.0075 0.7308; 0.1622 0.2643 0.7207; 0.9966 0.1781 0.9804; 0.1634 0.4079 0.9864; 0.9960 0.5115 0.2290; 0.1572 0.7451 0.2380; 0.9827 0.6698 0.4796; 0.1653 0.9174 0.4849; 0.9964 0.4947 0.7371; 0.1568 0.7441 0.7319; 0.0005 0.6624 0.9666; 0.1642 0.9178 0.9887; 0.3455 0.9959 0.2397; 0.5036 0.2452 0.2150; 0.3352 0.1764 0.4880; 0.5035 0.4051 0.4909; 0.3323 0.0021 0.7310; 0.5111 0.2451 0.7405; 0.3232 0.1710 0.9800; 0.5102 0.4194 0.9823; 0.3356 0.4973 0.2349; 0.5016 0.7592 0.2364; 0.3341 0.6634 0.4889; 0.5142 0.9236 0.4910; 0.3258 0.4920 0.7388; 0.5138 0.7418 0.7353; 0.3335 0.6655 0.9848; 0.5032 0.9176 0.9634; 0.6716 0.9865 0.2246; 0.8312 0.2494 0.2258; 0.6674 0.1663 0.4764; 0.8340 0.4080 0.4689; 0.6724 0.0157 0.7337; 0.8201 0.2626 0.7223; 0.6814 0.1693 0.9846; 0.8213 0.4132 0.9844; 0.6648 0.5009 0.2402; 0.8453 0.7577 0.2178; 0.6771 0.6709 0.4668; 0.8232 0.9120 0.4892; 0.6780 0.5044 0.7225; 0.8314 0.7373 0.7330; 0.6702 0.6544 0.9888; 0.8365 0.9151 0.9590"}}, "run_times": ["one phase's search with PET-MAD, and its r²SCAN+rVV10 relaxations in our DFT code (96 atoms): 204 s on 4 vCPUs (AMD EPYC).", "one phase's search with PET-MAD, and its r²SCAN+rVV10 relaxations in our DFT code (96 atoms): 211 s on 8 vCPUs (AMD EPYC).", "r²SCAN+rVV10 relaxations and responses to fields and strains, for 1 phase, in our DFT code (96 atoms): 140 s on one H200.", "the phases relaxed again in r²SCAN, in our DFT code, with steps from PET-MAD (96 atoms): 126 s on 4 vCPUs (AMD EPYC).", "r²SCAN relaxations and responses to fields and strains, for 1 phase, in our DFT code (96 atoms): 82 s on one H200.", "the phases relaxed again in PBEsol, in our DFT code, with steps from PET-MAD (96 atoms): 99 s on 4 vCPUs (AMD EPYC).", "the phases relaxed again in LDA, in our DFT code, with steps from PET-MAD (96 atoms): 78 s on 4 vCPUs (AMD EPYC).", "HSE06 relaxations and responses to fields and strains, for 1 phase, in our DFT code (96 atoms): 218 s on one H200."]}